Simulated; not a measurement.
{"formula": "InAl3P4", "space_group": "P-43m", "property": "a dopant's or impurity's charge states, levels and formation energy", "of": {"defect": "Hf on Al's site"}, "series": ["Guests on Al's site in InAl3P4 (P-43m)", "Hf on Al's site in different crystals"], "results": {"r²SCAN": {"method": {"name": "r²SCAN supercell at one k-point, searched from several starting structures in PBEsol, corrected for its size, and set against HSE06's band edges, with the energies of the states that are stable or nearly so from a larger supercell of 96 atoms", "program": "VASP 6.6.1 for the supercells and the alignment of the band edges, and our DFT code for the host's permittivities, gap in HSE06 and competing phases, with our own scripts for the search, the relaxations and the size correction", "known_error": "As it's run here, against 33 measured levels of 4d and 5d metals on a site (21 in Si or Ge), this method was 0.18 eV off on average, or 14% of the gap (35% at worst), and mostly too high, where guessing mid-gap is 26% off. Any that it didn't find in the gap (5) count as at its edge. That passed our mark. As it's run here, 16 levels of single donors were 0.12 eV from measured ones on average, or 39% of their mean depth. It gave no value for 4 more, which may be the harder ones. The tests of the method as it's run here weren't blind: the calculation, and our rules for which values count, were refined after results on those cases had been seen, though nothing was fitted to them. With earlier builds and no larger supercell, a blind test missed our pass mark on 20 donors, whose depths were 0.15 eV from measured ones on average (75% of the mean depth). Formation energies were checked only for 8 interstitial 3d metals in Si, and were 0.43 eV (16%) from measured ones on average, and mostly too low.", "formation_energies": "They are VASP's, all raised by 0.02 eV, which is our DFT code's difference from it on single points at a charge of +1, each with its own elements. That is because VASP's PAW files here are lighter."}, "values": {"host_band_gap_in_HSE06_eV": 2.4, "stable_charges": [1, 0], "further_charges_may_be_stable": true, "transition_levels": [{"charges": "+1/0", "rests_on": "the carrier's orbital in the distorted cell without it, which avoids self-interaction", "above_valence_band_eV": 1.84, "below_conduction_band_eV": 0.57, "kind": "electron localised at the defect"}], "formation_energy_with_fermi_level_at_valence_band_top_eV": {"+1": 0.67, "0": 2.51, "-1": 5.31}, "formation_energy_with_fermi_level_in_mid_gap_eV": 1.87, "growth_for_these_energies": {"favours_the_defect": "most", "chemical_potentials_from_elements_at_0_K_eV": {"Hf": -2.12, "Al": -0.74}, "in_equilibrium_with": ["the phases into which the crystal would decompose, in its place", "solid AlP from the Materials Project", "solid HfP from the Materials Project"]}, "unpaired_electrons": {"+1": 0, "0": 1}, "capture_of_a_carrier": {"charge_before": 0, "captures": "hole", "zero_phonon_line_eV": 1.84, "relaxation_energy_eV": 0.13, "mean_phonon_energy_meV": null, "huang_rhys_factor": null, "classical_barrier_to_nonradiative_capture_eV": null, "emission_peak_if_radiative_eV": 1.71, "emission_width_at_300_K_eV": 0.19}}, "bader_charges": {"method": "Bader's partition of r²SCAN's density in our DFT code, on VASP's structures and spins, in units of e. They are usually much smaller than formal charges.", "by_the_cell's_charge": {"+1": {"guest": 1.95, "atom_that_it_replaces": 2.2, "nearest_neighbours": [{"element": "P", "count": 4, "mean_charge": -1.71, "in_the_perfect_crystal": -1.89}]}}}, "second_code": {"method": "Our DFT code repeated the stable states in r²SCAN as single points on VASP's structures and spins, with its own PAW files and its own energies of the elements. It then searched each for a lower electronic state, with the spin free and the atoms held. The structures, the band edges, any change in a larger supercell and any hydrogen-like estimate are taken from the first calculation, so those aren't checked. For a localised carrier only the closed shell at its structure was repeated, since its energy is taken from that.", "levels_above_valence_band": {"(+1/0)": {"VASP_eV": 1.84, "dft_eV": 1.84, "difference_as_percent_of_the_gap": 0.2}}, "formation_energy_from_the_elements_in_mid_gap": {"VASP_eV": 0.47, "dft_eV": 0.49, "difference_as_percent": 4.2}, "search_by_charge": {"+1": "It found no state more than 0.05 eV lower."}}}, "HSE06": {"method": {"name": "HSE06 supercell at one k-point, with the atoms relaxed from where r²SCAN left them after a search in PBEsol, and corrected for its size, with r²SCAN's changes of energy in a larger supercell of 96 atoms", "program": "Our DFT code, after the semilocal runs in VASP 6.6.1, with our own scripts for the search, the relaxations and the size correction", "known_error": "As it's run here, against 33 measured levels of 4d and 5d metals on a site (21 in Si or Ge), this method was 0.12 eV off on average, or 10% of the gap (32% at worst), and mostly too high, where guessing mid-gap is 26% off. Any that it didn't find in the gap (6) count as at its edge. That passed our mark. As it's run here, 19 levels of single donors were 0.10 eV from measured ones on average, or 32% of their mean depth. It gave no value for 1 more, which may be the harder ones. The tests of the method as it's run here weren't blind: the calculation, and our rules for which values count, were refined after results on those cases had been seen, though nothing was fitted to them. With an earlier build of VASP, no larger supercell and the atoms held, a blind test missed our pass mark on 20 donors, whose depths were 0.13 eV from measured ones on average (59% of the mean depth)."}, "values": {"host_band_gap_eV": 2.4, "stable_charges": [1, 0], "further_charges_may_be_stable": true, "transition_levels": [{"charges": "+1/0", "above_valence_band_eV": 1.94, "below_conduction_band_eV": 0.46}], "capture_of_a_carrier": {"charge_before": 0, "captures": "hole", "zero_phonon_line_eV": 1.94, "relaxation_energy_eV": 0.13, "mean_phonon_energy_meV": null, "huang_rhys_factor": null, "classical_barrier_to_nonradiative_capture_eV": null, "emission_peak_if_radiative_eV": 1.8, "emission_width_at_300_K_eV": 0.2}}}, "DD-RSH-CAM": {"method": {"name": "DD-RSH-CAM supercell at one k-point, with the atoms relaxed from where r²SCAN left them after a search in PBEsol, and corrected for its size, with r²SCAN's changes of energy in a larger supercell of 96 atoms", "program": "Our DFT code, after the semilocal runs in VASP 6.6.1, with our own scripts for the search, the relaxations and the size correction", "known_error": "As it's run here, against 31 measured levels of 4d and 5d metals on a site (21 in Si or Ge), this method was 0.17 eV off on average, or 13% of the gap (32% at worst), and mostly too high, where guessing mid-gap is 25% off. Any that it didn't find in the gap (6) count as at its edge. That passed our mark. It gave no value for 2 more. As it's run here, 20 levels of single donors were 0.15 eV from measured ones on average, or 50% of their mean depth, and mostly too deep. The tests of the method as it's run here weren't blind: the calculation, and our rules for which values count, were refined after results on those cases had been seen, though nothing was fitted to them. With an earlier build of VASP, no larger supercell and the atoms held, a blind test missed our pass mark on 17 donors, whose depths were 0.19 eV from measured ones on average (79% of the mean depth)."}, "values": {"host_band_gap_eV": 2.55, "stable_charges": [1, 0], "further_charges_may_be_stable": true, "transition_levels": [{"charges": "+1/0", "above_valence_band_eV": 2.02, "below_conduction_band_eV": 0.53}], "capture_of_a_carrier": {"charge_before": 0, "captures": "hole", "zero_phonon_line_eV": 2.02, "relaxation_energy_eV": 0.13, "mean_phonon_energy_meV": null, "huang_rhys_factor": null, "classical_barrier_to_nonradiative_capture_eV": null, "emission_peak_if_radiative_eV": 1.88, "emission_width_at_300_K_eV": 0.2}}}}, "agreement": "The functionals r²SCAN, HSE06 and DD-RSH-CAM agree that this defect can turn positive (a donor level), and that it is stable at a charge of +1 and 0. A level counts here however deep it is, and needn't dope the crystal. Further charges may be stable in each. The one level that can be compared is (+1/0): r²SCAN, HSE06 and DD-RSH-CAM put it 77%, 81% and 79% of the way up their gaps, and differ by 4% of the gap. These results aren't independent: the hybrids start from r²SCAN's structures and spins, or from each other's, and try no other charge, and r²SCAN takes HSE06's band edges.", "formation_energy_from_the_elements_in_mid_gap": {"about": "The guest comes from its element at 0 K, and any atom that it replaces returns to its own, so no compound limits their chemical potentials. The Fermi level is in the middle of HSE06's gap, and each method has its own lowest charge there. The elements have r²SCAN's structures and magnetic orders in each method, but for weak moments and moves worth under 0.05 eV, and any change that r²SCAN found in a larger supercell is added in each. Unless it's noted otherwise, the r²SCAN and rev-vdW-DF2 values are VASP's, shifted by our DFT code's difference from it on single points in r²SCAN. The HSE06 value comes from the same code and supercells as its levels, with no dispersion forces. The rev-vdW-DF2 value comes from single points in VASP on r²SCAN's structures and spins, at each charge within 0.5 eV of the lowest in r²SCAN. HSE06's and rev-vdW-DF2's formation energies haven't been checked against measurements. HSE06's value rests on elemental Hf, and a hybrid is poorly suited to a metal with partly filled d bands.", "r²SCAN": {"program": "VASP, shifted towards our DFT code", "charge": 1, "energy_eV": 0.49}, "HSE06": {"program": "our DFT code", "charge": 1, "energy_eV": 0.59, "by_charge_with_fermi_level_at_valence_band_top_eV": {"+1": -0.61, "0": 1.33}}, "rev-vdW-DF2": {"program": "VASP, shifted towards our DFT code", "charge": 1, "energy_eV": 0.79}, "agreement": {"on_the_sign": "they agree", "spread_eV": 0.3, "spread_as_percent_of_the_mean_size": 48}}, "explaining_quantities": {"about": "These are for the first supercell, and the charges that came out stable, except those whose energy is only an estimate. Each functional relaxes from the last one's structure, and stops once it's predicted to gain under 8 meV more (16 in r²SCAN, after its first step), so distances may be a few hundredths of an Å off its own minimum, or still the last one's. One k-point can split bonds that should be equal, by as much as 6% for a soft centre in a narrow gap, and so a splitting of that size doesn't show a real distortion. A guest's move off its site may be false too. Orbitals are Kohn–Sham ones at the supercell's one k-point, which misses the band edges, and count from that functional's own valence-band top with no correction for the cell's charge, so they aren't transition levels. The nearest atoms needn't all be bonded.", "host_band_edges_on_r²SCAN's_structure_with_the_mean_potentials_aligned": {"r²SCAN": {"valence_band_top_eV": 0.0, "conduction_band_bottom_eV": 2.06}, "HSE06": {"valence_band_top_eV": -0.28, "conduction_band_bottom_eV": 2.12}}, "host_static_permittivity_in_r²SCAN_principal_values": [10.2, 10.2, 10.2], "r²SCAN": {"moments_and_shares": "within VASP's atomic spheres", "nearest_atoms_of_the_replaced_atom_Å": {"P": [2.38, 2.38, 2.38, 2.38]}, "by_charge": {"+1": {"no_atom_moved_in_this_functional": true, "nearest_atoms_Å": {"P": [2.49, 2.49, 2.49, 2.49]}, "guest_off_its_site_Å": 0.02, "largest_move_of_a_host_atom_Å": 0.12, "the_cell's_moment_μB": 0, "highest_filled_orbital": {"eV": -0.53, "percent_on_the_guest": 3}, "lowest_empty_orbital": {"eV": 1.89, "percent_on_the_guest": 79}}, "0": {"nearest_atoms_Å": {"P": [2.52, 2.52, 2.52, 2.52]}, "guest_off_its_site_Å": 0.01, "largest_move_of_a_host_atom_Å": 0.15, "percent_of_the_trapped_carrier_on_the_guest": 82}}}, "HSE06": {"moments_and_shares": "Hirshfeld's and Voronoi's, in our DFT code", "nearest_atoms_of_the_replaced_atom_Å": {"P": [2.38, 2.38, 2.38, 2.39]}, "by_charge": {"+1": {"nearest_atoms_Å": {"P": [2.51, 2.52, 2.52, 2.52]}, "guest_off_its_site_Å": 0.01, "largest_move_of_a_host_atom_Å": 0.14, "the_cell's_moment_μB": 0, "highest_filled_orbital": {"eV": -0.57, "percent_on_the_guest": 1}, "lowest_empty_orbital": {"eV": 2.37, "percent_on_the_guest": 45}}, "0": {"nearest_atoms_Å": {"P": [2.53, 2.53, 2.53, 2.53]}, "guest_off_its_site_Å": 0.01, "largest_move_of_a_host_atom_Å": 0.16, "the_cell's_moment_μB": 1, "moment_on_the_guest_μB": 0.63, "highest_filled_orbital": {"eV": 1.8, "percent_on_the_guest": 54}, "lowest_empty_orbital": {"eV": 2.65, "percent_on_the_guest": 15}}}}, "DD-RSH-CAM": {"moments_and_shares": "Hirshfeld's and Voronoi's, in our DFT code", "nearest_atoms_of_the_replaced_atom_Å": {"P": [2.38, 2.38, 2.38, 2.38]}, "by_charge": {"+1": {"nearest_atoms_Å": {"P": [2.52, 2.52, 2.52, 2.52]}, "guest_off_its_site_Å": 0.01, "largest_move_of_a_host_atom_Å": 0.15, "the_cell's_moment_μB": 0, "highest_filled_orbital": {"eV": -0.57, "percent_on_the_guest": 1}, "lowest_empty_orbital": {"eV": 2.55, "percent_on_the_guest": 46}}, "0": {"nearest_atoms_Å": {"P": [2.53, 2.53, 2.54, 2.54]}, "guest_off_its_site_Å": 0.01, "largest_move_of_a_host_atom_Å": 0.17, "the_cell's_moment_μB": 1, "moment_on_the_guest_μB": 0.62, "highest_filled_orbital": {"eV": 1.77, "percent_on_the_guest": 54}, "lowest_empty_orbital": {"eV": 2.81, "percent_on_the_guest": 14}}}}}, "structure": {"host": {"relaxed_in": "r²SCAN", "relaxed_by": "our DFT code", "cell": {"a": 5.579}, "sites": [["In", "1a", 0, 0, 0], ["Al", "3c", 0, 0.5, 0.5], ["P", "4e", 0.261, 0.261, 0.261]], "starting_structure": "an ordered model of a disordered alloy, made by putting other elements into a structure from the Materials Project or the Crystallography Open Database and relaxing it with the learned potential PET-OMat"}, "defect_in_r²SCAN": {"supercell_vectors_Å": [[-5.579, -5.579, 5.579], [-5.579, 5.579, 5.579], [-5.579, 0.0, -11.159]], "the_16_nearest_atoms_from_the_guest_by_charge_Å": {"+1": [["P", 1.55, 1.37, 1.38], ["P", -1.55, 1.37, -1.39], ["P", 1.53, -1.4, -1.38], ["P", -1.53, -1.41, 1.38], ["In", -0.01, 2.8, 2.8], ["In", 0.01, 2.8, -2.81], ["In", 0.05, -2.82, 2.8], ["In", -0.04, -2.82, -2.82], ["Al", -2.83, 0.0, 2.82], ["Al", 2.83, 0.0, -2.82], ["Al", -2.84, 2.82, 0.01], ["Al", 2.85, -0.04, 2.82], ["Al", 2.85, 2.82, -0.02], ["Al", -2.84, -0.04, -2.83], ["Al", -2.83, -2.84, -0.03], ["Al", 2.84, -2.84, 0.02]], "0": [["P", -1.57, 1.4, -1.38], ["P", 1.56, -1.41, -1.39], ["P", 1.58, 1.4, 1.38], ["P", -1.56, -1.41, 1.39], ["In", 0.01, 2.79, 2.78], ["In", 0.03, -2.8, 2.78], ["In", 0.0, 2.79, -2.79], ["In", -0.02, -2.8, -2.79], ["Al", -2.83, -0.01, 2.81], ["Al", 2.83, -0.01, -2.81], ["Al", -2.84, 0.0, -2.81], ["Al", 2.84, 0.0, 2.8], ["Al", -2.84, -2.84, 0.01], ["Al", -2.85, 2.83, 0.0], ["Al", 2.85, -2.83, -0.02], ["Al", 2.85, 2.83, -0.01]]}}}, "notes": {"on all the methods": ["Charges from +1 to −3 were calculated, in a supercell of 48 atoms whose images lie 9.7 Å apart. There, at one mean-value k-point, away from Γ, VASP relaxed 34 defect structures with PBEsol, and then, with r²SCAN, the best at each charge that the defect held. A relaxation stops, often at its first step in the second functional, once it is predicted to gain under 4 meV more in the first or 8 meV in the second (16 after its first step), and that gain is counted. One that runs out of steps may have up to 50 meV left. The size correction (after Kumagai and Oba) uses a static permittivity of 10.2. Of the structures in PBEsol, 12 began from random distortions, at charges of +1, 0 and −1. Where PBEsol left other forms near the best there, the lowest few were relaxed in r²SCAN too. That stage found no clearly lower state that is counted.", "Only the nearest neighbours are listed, so longer bonds may be left out.", "Every value leaves out spin–orbit coupling, which in r²SCAN narrows the host's gap by 0.04 eV (2%). It is strong in the 5d shell of Hf, so any level or spin that involves that shell is less sure.", "The host was relaxed with its symmetry kept. On a coarser k-mesh that both codes took, VASP's gap with the supercell's PAW files differs from our DFT code's in HSE06 by +0.001 eV (+0.1%), and in DD-RSH-CAM by +0.004 eV (+0.1%).", "DD-RSH-CAM's share of exact exchange comes from the electronic permittivity in r²SCAN, and wasn't made self-consistent. Fitted to the screening in the random-phase approximation on r²SCAN's bands, its inverse range is 1.23 Å⁻¹.", "The search can still miss a lower structure. In 91 settled defects of a random sample, twelve further random starting structures at each charge that they held lowered the least energy at some Fermi level by over 0.1 eV in 11, in r²SCAN's first supercell. The median of those falls was 0.4 eV (17% of the gap), and the largest 1.9 eV. Counting unstable charges too, 27 of 424 states fell by over 0.1 eV. This record's values include no such further random structures.", "To scale any error here, 0.1 eV is 4.2% of this crystal's gap in HSE06. The tests and other runs of ours that the methods' notes cite mostly used earlier builds of the programs."], "on r²SCAN": ["Aligned by the mean electrostatic potential, HSE06's valence-band top lies 0.28 eV below r²SCAN's, and its conduction-band bottom 0.06 eV above r²SCAN's, whose gap is 2.06 eV with the supercell's settings. Unless it is said below, a deep level stays put while those edges move, so its depth changes by that edge's shift.", "With r²SCAN, VASP also relaxed the states that are stable or nearly so in a larger supercell, of 96 atoms whose images lie 13.7 Å apart, and corrected them likewise. That changed their energies by −0.01 eV at +1, +0.01 eV at 0 and +0.01 eV at 0 with the electron trapped. The results include those changes, while the structures and the relaxation that follows a capture are the first cell's. Any other charge takes the change of the nearest one that was repeated without a trapped carrier. Counting from the valence-band top, the first cell alone gave (+1/0) at 1.82 eV.", "At the level (+1/0) the electron is localised on a single Hf (one with 4 P neighbours). Its energy is taken from the orbital that it fills, in the distorted cell with that orbital empty, since r²SCAN would spread it out, and moves with the conduction-band bottom from r²SCAN to HSE06. It isn't known whether the defect can turn negative, since no starting structure put a second electron into the first one's distortion.", "At a charge of +1, it has 4 P at 2.49 Å, where Al had 4 P at 2.38 Å. At a charge of 0 the defect has the localised electron. 82% of its orbital is on one Hf. The Hf's 4 bonds to P, of 2.49 Å, lengthen by 0.03 Å.", "These energies put the crystal 12 meV per atom above its competing phases of other formulas, which is within the functional's error, so it is taken as level with them, which narrows the chemical potentials' range or fixes them.", "At a charge of 0 the defect can capture a hole from the valence-band top, which frees 1.84 eV. The atoms then move, by 1.0 amu^½ Å in mass-weighted distance, and give 0.13 eV to phonons, so the emission peaks at 1.71 eV. Of that relaxation, 0.06 eV is the correction for the cell's size, mostly for the ions' polarisation beyond it. The motion and its forces are only those within the cell. They relax too little within the cell for the phonons' energy to be told from noise, but by a classical estimate the band is 0.19 eV wide at half its height at 300 K. As it came, that energy is 42 meV, for a Huang–Rhys factor of 3.0, which is only for information. The two states' parabolas cross 5.7 eV up, which is the classical barrier to capture without light. Any error in HSE06's gap passes into these energies. This isn't the light of a transition within Hf's own d or f shells, which wasn't calculated. With so little relaxation the barrier can't be told from noise either. In our tests of an earlier version of this method in GaN, emission peaks were 0.15 to 0.9 eV too low, or 4 to 26% of its gap.", "Where Hf has a partly filled d or f shell, its levels are less sure, since r²SCAN misplaces such a shell.", "With the Fermi level at the valence-band top, the formation energy is 8.32 eV at a charge of −2. By these runs that charge is never stable, and in a larger cell the defect may not keep it.", "HSE06 often makes so wide a gap too narrow, by a few tenths of an eV or, in the widest, by over 2 eV, so levels may lie further from one edge or both than is given, and one just inside the true gap may be missed. The edges' error also passes into the formation energies of charged states, and of those with a shallow or localised carrier.", "The chemical potentials rest on energies at 0 K in r²SCAN, by our DFT code, of the elements, the host and any competing phases, each relaxed within its symmetry and searched for lower magnetic states in small cells. Those phases were picked from lists of known and predicted crystals by earlier calculations and learned potentials' estimates, so one may have been missed. Unmeasured cells that seem to be only the host with a little of the guest weren't counted.", "The formation energy depends only on the difference between the two chemical potentials, and other pairs may give the same."], "on HSE06": ["Our DFT code then relaxed the perfect cell and seven of the defect's structures in HSE06, on the same lattice. The perfect cell's atoms moved by up to 0.01 Å, which gained 0.00 eV, and the defect's structures were given the same moves beforehand. The valence-band top and the gap of 2.40 eV are HSE06's by our DFT code for the crystal's own cell, whose atoms were relaxed likewise, but on a k-mesh and with its symmetry kept. That hardly changed the gap.", "At each structure's end our DFT code searched for a lower electronic state, with the net spin free. The atoms were held in that search, so it can miss a state that is lower only once they have moved. For the states that count it found none more than 0.03 eV lower.", "With r²SCAN, VASP also relaxed the states that are stable or nearly so in a larger supercell, of 96 atoms whose images lie 13.7 Å apart, and corrected them likewise. That changed their energies by −0.01 eV at +1 and +0.01 eV at 0. HSE06 wasn't run in that cell, and its energies at those charges are given the same changes. Any other charge takes the change of the nearest one that was repeated without a trapped carrier. Where its own electron is spread and not trapped, that state takes the change of the one without it.", "As the Fermi level rises through the gap, the defect's charge goes from +1 to 0. (+1/0) lies 1.94 eV above the valence-band top and 0.46 eV below the conduction-band bottom. No negative state was found to be stable in the gap (but no starting structure put a second electron into the first one's distortion).", "Counting from the valence-band top, the study from r²SCAN's energies, in the same gap, has (+1/0) at 1.84 eV. That study's energy at a charge of 0 isn't plain r²SCAN's, whose self-interaction tends to spread a carrier. The trapped electron's energy is taken from its orbital, as calculated in the same structure without that carrier.", "At a charge of +1, it has 4 P at 2.52 Å, where Al had 4 P at 2.38 Å. At a charge of 0, with one unpaired electron and 63% of the atoms' spin on one Hf, it has 4 P at 2.53 Å, where Al had 4 P at 2.38 Å.", "The defect's own relaxation in HSE06 gained 0.00 eV at +1, 0.01 eV at 0, 0.01 eV at −1 and 0.01 eV at −2. With self-interaction taken out, the study in r²SCAN traps an electron 0.57 eV from the conduction-band bottom, at a charge of 0. Methods can differ by half an eV or more on such a carrier, even on one structure.", "At a charge of 0 the defect can capture a hole from the valence-band top, which frees 1.94 eV. The atoms then move, by 1.3 amu^½ Å in mass-weighted distance, and give 0.13 eV to phonons, so the emission peaks at 1.80 eV. Of that relaxation, 0.06 eV is the correction for the cell's size, mostly for the ions' polarisation beyond it. The motion and its forces are only those within the cell. They relax too little within the cell for the phonons' energy to be told from noise, but by a classical estimate the band is 0.20 eV wide at half its height at 300 K. As it came, that energy is 43 meV, for a Huang–Rhys factor of 3.1, which is only for information. The two states' parabolas cross 6.1 eV up, which is the classical barrier to capture without light. Any error in HSE06's gap passes into these energies. This isn't the light of a transition within Hf's own d or f shells, which wasn't calculated. With so little relaxation the barrier can't be told from noise either. This hybrid's light, as it's calculated here, wasn't checked against measurement.", "Where Hf has a partly filled d or f shell, its levels are less sure, since its starting structures and spins come from semilocal functionals, and a hybrid too can misplace such a shell.", "These further numbers aren't settled. A state at a charge of −3 isn't counted, since a carrier is held only weakly or loosely, and a distortion that wasn't calculated might trap it. If it is counted, then by HSE06's own states, at +1, 0, −1, −2 and −3, the uncounted state at a charge of −3 misses being stable by 1.68 eV. The energy of so spread an electron depends on the cell. At its one k-point, the perfect crystal's lowest empty level lies 0.42 eV above the conduction-band bottom, and the electron gains up to 0.13 eV by exchange with itself.", "HSE06 often makes so wide a gap too narrow, by a few tenths of an eV or, in the widest, by over 2 eV, so levels may lie further from one edge or both than is given, and one just inside the true gap may be missed."], "on DD-RSH-CAM": ["Our DFT code then relaxed the perfect cell and seven of the defect's structures in DD-RSH-CAM, on the same lattice. The perfect cell's atoms hardly moved. The valence-band top and the gap of 2.55 eV are DD-RSH-CAM's by our DFT code for the crystal's own cell, whose atoms were relaxed likewise, but on a k-mesh and with its symmetry kept. That hardly changed the gap. DD-RSH-CAM's share of exact exchange falls from 100% at short range to 13% at long range, which is the inverse of the crystal's electronic permittivity, and is half way between at 0.4 Å.", "At each structure's end our DFT code searched for a lower electronic state, with the net spin free. The atoms were held in that search, so it can miss a state that is lower only once they have moved. For the states that count it found none more than 0.03 eV lower.", "With r²SCAN, VASP also relaxed the states that are stable or nearly so in a larger supercell, of 96 atoms whose images lie 13.7 Å apart, and corrected them likewise. That changed their energies by −0.01 eV at +1 and +0.01 eV at 0. DD-RSH-CAM wasn't run in that cell, and its energies at those charges are given the same changes. Any other charge takes the change of the nearest one that was repeated without a trapped carrier. Where its own electron is spread and not trapped, that state takes the change of the one without it.", "As the Fermi level rises through the gap, the defect's charge goes from +1 to 0. (+1/0) lies 2.02 eV above the valence-band top and 0.53 eV below the conduction-band bottom. No negative state was found to be stable in the gap (but no starting structure put a second electron into the first one's distortion).", "Counting from the valence-band top, the study from r²SCAN's energies, in HSE06's gap of 2.4 eV, has (+1/0) at 1.84 eV. That puts (+1/0) 0.57 eV below HSE06's conduction-band bottom. That study's energy at a charge of 0 isn't plain r²SCAN's, whose self-interaction tends to spread a carrier. The trapped electron's energy is taken from its orbital, as calculated in the same structure without that carrier.", "At a charge of +1, it has 4 P at 2.52 Å, where Al had 4 P at 2.38 Å. At a charge of 0, with one unpaired electron and 62% of the atoms' spin on one Hf, it has 4 P at 2.53 Å, where Al had 4 P at 2.38 Å.", "The defect's own relaxation in DD-RSH-CAM gained 0.01 eV at +1, 0.01 eV at 0, 0.01 eV at −1 and 0.01 eV at −2. With self-interaction taken out, the study in r²SCAN traps an electron 0.57 eV from the conduction-band bottom, at a charge of 0. Methods can differ by half an eV or more on such a carrier, even on one structure.", "At a charge of 0 the defect can capture a hole from the valence-band top, which frees 2.02 eV. The atoms then move, by 1.2 amu^½ Å in mass-weighted distance, and give 0.13 eV to phonons, so the emission peaks at 1.88 eV. Of that relaxation, 0.06 eV is the correction for the cell's size, mostly for the ions' polarisation beyond it. The motion and its forces are only those within the cell. They relax too little within the cell for the phonons' energy to be told from noise, but by a classical estimate the band is 0.20 eV wide at half its height at 300 K. As it came, that energy is 43 meV, for a Huang–Rhys factor of 3.1, which is only for information. The two states' parabolas cross 6.7 eV up, which is the classical barrier to capture without light. Any error in DD-RSH-CAM's gap passes into these energies. This isn't the light of a transition within Hf's own d or f shells, which wasn't calculated. With so little relaxation the barrier can't be told from noise either. This hybrid's light, as it's calculated here, wasn't checked against measurement.", "Where Hf has a partly filled d or f shell, its levels are less sure, since its starting structures and spins come from semilocal functionals, and a hybrid too can misplace such a shell.", "These further numbers aren't settled. A state at a charge of −3 isn't counted, since a carrier is held only weakly or loosely, and a distortion that wasn't calculated might trap it. If it is counted, then by DD-RSH-CAM's own states, at +1, 0, −1, −2 and −3, the uncounted state at a charge of −3 misses being stable by 1.38 eV. The energy of so spread an electron depends on the cell. At its one k-point, the perfect crystal's lowest empty level lies 0.43 eV above the conduction-band bottom, and the electron gains up to 0.23 eV by exchange with itself."]}, "run_times": ["HSE06 single point, with a search for lower states, in our DFT code, 2 runs (48 atoms): 39 to 54 s each on 8 vCPUs (AMD EPYC).", "HSE06 relaxation, with a search for lower states, in our DFT code, 8 runs (48 atoms): 34 to 1,488 s each on 8 vCPUs (AMD EPYC, Intel Xeon).", "HSE06 band edges of the host in our DFT code, 2 runs (8 atoms): 5 to 9 s each on 16 vCPUs (AMD EPYC).", "HSE06 relaxation of the host's own cell in our DFT code (8 atoms): 13 s on 8 vCPUs (AMD EPYC).", "DD-RSH-CAM single point, with a search for lower states, in our DFT code, 2 runs (48 atoms): 46 to 67 s each on 8 vCPUs (AMD EPYC).", "DD-RSH-CAM relaxation, with a search for lower states, in our DFT code, 8 runs (48 atoms): 33 to 1,025 s each on 8 vCPUs (AMD EPYC, Intel Xeon).", "DD-RSH-CAM band edges of the host in our DFT code, 2 runs (8 atoms): 6 to 10 s each on 16 vCPUs (AMD EPYC).", "DD-RSH-CAM relaxation of the host's own cell in our DFT code (8 atoms): 36 s on 8 vCPUs (Intel Xeon).", "HSE06 single point of a reference in our DFT code, 2 runs (1 to 2 atoms): 11 to 21 s each on 8 vCPUs (AMD EPYC).", "r²SCAN single point, with a search for lower states, in our DFT code, 3 runs (48 atoms): 22 to 42 s each on 8 vCPUs (AMD EPYC).", "r²SCAN single point of a reference in our DFT code, 2 runs (1 to 2 atoms): 5 to 7 s each on 8 vCPUs (AMD EPYC, Intel Xeon)."]}